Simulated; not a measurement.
{"formula": "Pt5Ga", "space_group": "Cmmm", "property": "electric field gradients and quadrupole couplings", "method": {"name": "r²SCAN", "program": "dft", "known_error": "These runs use's own PAW data, which differ from the ground state's."}, "notes": ["The gradients are for atoms at rest. Vzz is the tensor's principal value of largest size. A coupling is the size of eQVzz/h, for the isotope's tabulated quadrupole moment Q (Stone, IAEA, INDC(NDS)-0833, 2021). A site's number counts its element's sites in the structure's order.", "Spin–orbit coupling is left out, which can move the gradients at and beside Pt. In our tests it moved some heavy elements' by next to nothing, and Bi's in Bi₂Se₃ by over half."], "caution": "Some of these results are doubtful; see the notes after them.", "values": {"sites": {"Pt1": {"Vzz_1e21_V_per_m2": -11.0, "asymmetry": 0.03, "Vzz_axis": "along b"}, "Pt2": {"Vzz_1e21_V_per_m2": -7.38, "asymmetry": 0.3, "Vzz_axis": "along a"}, "Pt3": {"Vzz_1e21_V_per_m2": 3.86, "asymmetry": 0.84, "Vzz_axis": "along b"}, "Ga": {"Vzz_1e21_V_per_m2": 1.48, "asymmetry": 0.84, "isotope": "69Ga", "quadrupole_coupling_size_MHz": 6.11, "highest_NQR_line_MHz": 3.4}}}, "structure": {"cell": {"a": 3.946, "b": 11.691, "c": 3.917}, "sites": [["Pt", "2a", 0, 0, 0], ["Pt", "4i", 0, 0.3339, 0], ["Pt", "4j", 0, 0.16, 0.5], ["Ga", "2c", 0.5, 0, 0.5]], "relaxed_in": "r²SCAN", "starting_structure": "a calculated one from the Alexandria database"}, "ground_state": {"method": "r²SCAN", "program": "dft", "energy_above_hull_meV_per_atom": 21, "magnetic_order": "none"}, "notes_on_the_results": {"notes": ["At Pt3, a coarser mesh of k-points changes the gradient by 7%.", "By Löwdin's projections in the DFT code, Pt1's d orbitals hold 8.94 electrons, and dxy + dx²−y² − (dxz + dyz)/2 − dz² is +0.05, with z along the axis of Vzz; Pt2's d orbitals hold 8.98 electrons, and dxy + dx²−y² − (dxz + dyz)/2 − dz² is +0.04, with z along the axis of Vzz; Pt3's d orbitals hold 8.97 electrons, and dxy + dx²−y² − (dxz + dyz)/2 − dz² is −0.02, with z along the axis of Vzz. These counts move charge from anions to cations, so they compare only between sites with like neighbours, and to about 0.03 electron. A positive imbalance makes Vzz more positive, but uneven p orbitals, which aren't counted, often outweigh it.", "The gradient at Pt1, Pt2 and Pt3 is what is left of large parts that cancel.", "At Ga, a coarser mesh of k-points may change the gradient by up to a quarter, or by 0.04 × 10²¹ V/m² where it is small.", "We haven't compared a gradient at Pt1, Pt2 and Pt3 with measurement, so the known error doesn't cover it.", "Where the asymmetry is near 1, Vzz's sign and axis say little."]}, "run_times": {"this_property": ["r²SCAN single point with electric field gradients (6 atoms, 4,200 k-points): 1.9 min on 4 vCPUs (Intel Xeon).", "r²SCAN single point with electric field gradients on a coarser k-mesh as a check (6 atoms, 2,112 k-points): 17 s on 4 vCPUs (Intel Xeon).", "r²SCAN single point (6 atoms, 972 k-points): 26 s on 4 vCPUs (AMD EPYC).", "Together these used 11 vCPU-minutes."]}}